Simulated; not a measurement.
{"formula": "FeCuZn", "space_group": "Pbcm", "property": "plasma frequency and Fermi velocity", "method": {"name": "r²SCAN", "program": "The DFT code and BoltzTraP2 26.3.1", "known_error": "In our tests on 28 metals, its plasma frequencies missed the measured ones by 13% in the median and were mostly too high, most of all in the magnets Fe and FeSn, at 1.7 and 2.6 times the measured."}, "notes": ["BoltzTraP2 interpolated the bands from 2180 irreducible k-points. The sums over the Fermi surface are at 300 K, without spin–orbit coupling. The plasma frequency is Drude's, unscreened. All electrons are taken to have one mean free path λ, which isn't calculated. Correlations that make electrons heavier are left out.", "These are the figures of the magnetic order that is given, and can change much with that order.", "The remaining notes are on the crystal's structure and ground state.", "r²SCAN puts the magnetic metals Cr, Fe and Co too low in energy beside many of their compounds, so one that has been made can seem unstable, most of all where that element is among its competing phases.", "r²SCAN can give a metal moments that are too large, or that the real one lacks, and can choose the wrong order."], "structure": {"cell": {"a": 8.044, "b": 4.332, "c": 4.223}, "sites": [["Fe", "4d", 0.0748, 0.0645, 0.25], ["Cu", "4d", 0.4183, 0.0716, 0.25], ["Zn", "4d", 0.256, 0.5642, 0.25]], "relaxed_in": "r²SCAN", "starting_structure": "a calculated one from the Alexandria database"}, "values": {"plasma_frequency_eV": 4.66, "rms_fermi_velocity_1e5_m_per_s": 4.91, "resistivity_times_mean_free_path_1e-16_ohm_m2": 12.1, "lowest_plasma_frequency_eV": 2.3, "highest_plasma_frequency_eV": 5.89, "resistivity_times_mean_free_path_along_best_axis_1e-16_ohm_m2": 7.72, "resistivity_times_mean_free_path_along_worst_axis_1e-16_ohm_m2": 39.8}, "ground_state": {"method": "r²SCAN", "program": "dft", "energy_above_hull_meV_per_atom": 66, "magnetic_order": "antiferromagnetic"}, "notes_on_the_results": {"notes": ["The plasma frequency is 5.89 eV along c, 5.00 along b and 2.30 along a, with a root mean square of 4.66. On their own k-mesh, these sums have 0.42 states per eV and atom at the Fermi level.", "The resistivity times λ is 7.72 × 10⁻¹⁶ Ω m² along c, 10.8 along b and 39.8 along a, with a harmonic mean of 12.1."]}, "run_times": {"this_property": ["r²SCAN single point with band energies, 25 runs (24 atoms, 288 k-points, spin-polarised): from 43 s (bands at 66 k-points) to 3.6 min (bands at 242 k-points) on 16 vCPUs, summing to 39 min.", "BoltzTraP2, band interpolation and Boltzmann transport, 5 runs (24 atoms, 30 bands): from 6 s (66 irreducible k-points) to 34 s (2,180 irreducible k-points) on 4 vCPUs (AMD EPYC), summing to 69 s.", "Together these used 10 vCPU-hours."]}}